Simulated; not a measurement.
{"formula": "C14H22Cl4N4", "space_group": "P-1", "property": "electric field gradients and quadrupole couplings", "method": {"name": "r²SCAN+rVV10", "program": "dft", "known_error": "In our tests on 74 crystals, 83 quadrupole couplings of various elements lay typically 10% from the measured ones, and within 25% four times in five, though small ones can be far off."}, "notes": ["The gradients are for atoms at rest. Vzz is the tensor's principal value of largest size. A coupling is the size of eQVzz/h, for the isotope's tabulated quadrupole moment Q (Stone, IAEA, INDC(NDS)-0833, 2021). A site's number counts its element's sites in the structure's order.", "Our tests had no ²H, and no ¹⁴N in a molecule. Where water or a CH₃, NH₃ or NH₄ group turns, a measured coupling is an average, and can be far smaller.", "The remaining notes are on the crystal's structure and ground state.", "In a crystal of molecules, the gap in r²SCAN+rVV10 was typically 35 to 45% narrower than by G₀W₀ in our tests."], "caution": "Some of these results are doubtful; see the notes after them.", "structure": {"cell": {"a": 5.211, "b": 8.979, "c": 10.587, "alpha": 64.58, "beta": 79.96, "gamma": 85.9}, "sites": [["C", "2i", 0.015, 0.2693, 0.2165], ["C", "2i", 0.0251, 0.5259, 0.4205], ["C", "2i", 0.0715, 0.4151, 0.2409], ["C", "2i", 0.0911, 0.991, 0.2409], ["C", "2i", 0.0991, 0.9889, 0.8412], ["C", "2i", 0.1472, 0.1197, 0.2712], ["C", "2i", 0.1704, 0.7167, 0.8665], ["H", "2i", 0.0503, 0.4805, 0.8136], ["H", "2i", 0.1245, 0.3886, 0.6307], ["H", "2i", 0.1695, 0.6794, 0.5622], ["H", "2i", 0.1594, 0.2963, 0.4451], ["H", "2i", 0.1618, 0.0845, 0.8663], ["H", "2i", 0.1983, 0.8766, 0.2795], ["H", "2i", 0.2184, 0.5814, 0.3728], ["H", "2i", 0.2811, 0.6049, 0.9138], ["H", "2i", 0.2759, 0.4531, 0.2046], ["H", "2i", 0.2945, 0.1027, 0.3375], ["H", "2i", 0.3588, 0.822, 0.961], ["N", "2i", 0.0152, 0.3773, 0.3944], ["N", "2i", 0.2218, 0.8441, 0.8923], ["Cl", "2i", 0.4201, 0.2903, 0.8903], ["Cl", "2i", 0.4887, 0.2063, 0.5188]], "relaxed_in": "r²SCAN+rVV10", "starting_structure": "a measured one from the Crystallography Open Database"}, "values": {"sites": {"C1": {"Vzz_1e21_V_per_m2": 2.65, "asymmetry": 0.28}, "C2": {"Vzz_1e21_V_per_m2": 3.53, "asymmetry": 0.42}, "C3": {"Vzz_1e21_V_per_m2": 3.67, "asymmetry": 0.5}, "C4": {"Vzz_1e21_V_per_m2": 3.37, "asymmetry": 0.19}, "C5": {"Vzz_1e21_V_per_m2": -3.68, "asymmetry": 0.82}, "C6": {"Vzz_1e21_V_per_m2": 4.32, "asymmetry": 0.14}, "C7": {"Vzz_1e21_V_per_m2": -3.0, "asymmetry": 0.82}, "H1": {"Vzz_1e21_V_per_m2": 2.47, "asymmetry": 0.09, "isotope": "2H", "quadrupole_coupling_size_MHz": 0.171, "highest_NQR_line_MHz": 0.132}, "H2": {"Vzz_1e21_V_per_m2": 2.56, "asymmetry": 0.07, "isotope": "2H", "quadrupole_coupling_size_MHz": 0.177, "highest_NQR_line_MHz": 0.136}, "H3": {"Vzz_1e21_V_per_m2": 2.12, "asymmetry": 0.07, "isotope": "2H", "quadrupole_coupling_size_MHz": 0.146, "highest_NQR_line_MHz": 0.112}, "H4": {"Vzz_1e21_V_per_m2": 2.17, "asymmetry": 0.08, "isotope": "2H", "quadrupole_coupling_size_MHz": 0.15, "highest_NQR_line_MHz": 0.115}, "H5": {"Vzz_1e21_V_per_m2": 2.55, "asymmetry": 0.09, "isotope": "2H", "quadrupole_coupling_size_MHz": 0.176, "highest_NQR_line_MHz": 0.136}, "H6": {"Vzz_1e21_V_per_m2": 2.81, "asymmetry": 0.04, "isotope": "2H", "quadrupole_coupling_size_MHz": 0.194, "highest_NQR_line_MHz": 0.148}, "H7": {"Vzz_1e21_V_per_m2": 2.54, "asymmetry": 0.08, "isotope": "2H", "quadrupole_coupling_size_MHz": 0.175, "highest_NQR_line_MHz": 0.135}, "H8": {"Vzz_1e21_V_per_m2": 2.72, "asymmetry": 0.07, "isotope": "2H", "quadrupole_coupling_size_MHz": 0.188, "highest_NQR_line_MHz": 0.144}, "H9": {"Vzz_1e21_V_per_m2": 2.56, "asymmetry": 0.08, "isotope": "2H", "quadrupole_coupling_size_MHz": 0.177, "highest_NQR_line_MHz": 0.136}, "H10": {"Vzz_1e21_V_per_m2": 2.62, "asymmetry": 0.03, "isotope": "2H", "quadrupole_coupling_size_MHz": 0.181, "highest_NQR_line_MHz": 0.137}, "H11": {"Vzz_1e21_V_per_m2": 2.12, "asymmetry": 0.17, "isotope": "2H", "quadrupole_coupling_size_MHz": 0.146, "highest_NQR_line_MHz": 0.116}, "N1": {"Vzz_1e21_V_per_m2": 3.11, "asymmetry": 1.0, "isotope": "14N", "quadrupole_coupling_size_MHz": 1.54, "highest_NQR_line_MHz": 1.54}, "N2": {"Vzz_1e21_V_per_m2": 1.96, "asymmetry": 0.74, "isotope": "14N", "quadrupole_coupling_size_MHz": 0.971, "highest_NQR_line_MHz": 0.908}, "Cl1": {"Vzz_1e21_V_per_m2": 3.07, "asymmetry": 0.47, "Vzz_axis": "towards a neighbouring H", "isotope": "35Cl", "quadrupole_coupling_size_MHz": 6.07, "highest_NQR_line_MHz": 3.15}, "Cl2": {"Vzz_1e21_V_per_m2": 4.09, "asymmetry": 0.67, "Vzz_axis": "at 28° to the line to its nearest atom, an H", "isotope": "35Cl", "quadrupole_coupling_size_MHz": 8.08, "highest_NQR_line_MHz": 4.33}}}, "ground_state": {"method": "r²SCAN+rVV10", "program": "dft", "energy_above_hull_meV_per_atom": 185, "magnetic_order": "none"}, "notes_on_the_results": {"notes": ["By Löwdin's projections, Cl1's p orbital along the axis of Vzz holds 1.85 electrons, and the two across it 1.94 each on average; Cl2's p orbital along the axis of Vzz holds 1.82 electrons, and the two across it 1.94 each on average. These counts move charge from anions to cations, so they compare only between sites with like neighbours, and to about 0.03 electron. In our tests an imbalance of under 0.2 electron followed the gradient poorly.", "Where the asymmetry is near 1, Vzz's sign and axis say little.", "The remaining notes are on the crystal's structure and ground state.", "Its volume ends 5% smaller than in the measured structure from which it began. The calculation leaves out thermal and zero-point expansion."]}, "run_times": {"this_property": ["r²SCAN+rVV10 single point with electric field gradients (44 atoms, 96 k-points): 19 s on 16 vCPUs (AMD EPYC).", "r²SCAN+rVV10 single point (44 atoms, 96 k-points): 28 s on 16 vCPUs (AMD EPYC).", "Together these used 13 vCPU-minutes."]}}